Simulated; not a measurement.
{"formula": "LaAg2Zn5", "space_group": "Immm", "property": "optical response and colour of a metal", "method": {"name": "r²SCAN", "program": "dft", "known_error": "In our tests on 21 metals, its reflectance near 633 nm missed the measured one by 4 percentage points in the median, but by 19 to 28 in copper, TiN and AuAl₂, and in an earlier test by 38 in VN."}, "notes": ["The spectrum is that of independent particles, without local fields or spin–orbit coupling. The free electrons' damping isn't calculated, but taken as 0.1 eV. The transitions between bands are smeared by 0.1 eV, and their lifetimes, which would smooth peaks and dips, are left out.", "A reflectance is a flat surface's at normal incidence, and the colour is that of its mirror reflection in daylight. They and ε are means over polarisations. The film is free-standing and has that mean ε, and the sunlight is AM1.5G. The sphere is far smaller than the wavelength, and a value for a range is a mean over photon energy.", "r²SCAN puts the filled d bands of Ag too high, so any transitions from them begin too low, in a true metal by some tenths of an eV. r²SCAN misplaces the f levels of La, so the transitions from or to them are unreliable.", "The lowest plasmon is taken as the first energy at which ε₁ rises through zero with an ε₂ under 2, or under 5 if that zero is sharp. The strongest peak of energy loss can lie far higher. Over 8 eV ε₁ often grazes zero, so the plasmon can be many eV wide, and another zero could have counted. Its energy hasn't been tested against measurement."], "structure": {"cell": {"a": 4.137, "b": 7.104, "c": 10.225}, "sites": [["La", "2a", 0, 0, 0], ["Ag", "4j", 0.5, 0, 0.2512], ["Zn", "2d", 0.5, 0, 0.5], ["Zn", "8l", 0, 0.1828, 0.3706]], "relaxed_in": "r²SCAN", "starting_structure": "a calculated one from the Alexandria database"}, "values": {"unscreened_plasma_energy_of_free_electrons_eV": 5.66, "least_unscreened_plasma_energy_over_polarisations_eV": 4.55, "polarisation_of_plasmon_and_onset": "along a", "lowest_plasmon_eV": 11.62, "interband_onset_eV": null, "reflectance_percent": {"450 nm": 62, "550 nm": 71, "633 nm": 72, "650 nm": 72}, "permittivity_at_633_nm": {"ε1": -16, "ε2": 17}, "interband_ε2": {"0.5 eV": 74, "0.75 eV": 53, "1 eV": 42, "1.25 eV": 33, "1.5 eV": 29, "2 eV": 16, "3 eV": 7.5, "5 eV": 5.5}, "plasmonic_quality_−ε1/ε2_at_633_nm": 0.91, "colour_CIELAB": {"L*": 87, "a*": -2, "b*": 7, "C*": 7}, "sunlight_absorbed_by_an_opaque_piece_percent": 28, "daylight_through_a_10_nm_film_percent": 27, "width_of_hyperbolic_range_eV": 0.0, "absorption_of_a_small_sphere_in_water_um2_per_um3": {"400 to 700 nm": 21, "700 to 1350 nm": 3.4}, "mean_interband_ε2_from_800_to_2500_nm": 44}, "ground_state": {"method": "r²SCAN", "program": "dft", "energy_above_hull_meV_per_atom": 88, "magnetic_order": "none"}, "notes_on_the_results": {"notes": ["The free electrons' plasma energy is 5.66 eV (6.3 along a, 4.6 along b and 6.0 along c). The plasmon is given for light polarised along a, where the crystal conducts best. With the transitions between bands, the lowest plasmon lies at 11.62 eV, where that polarisation's ε₁ rises through zero and ε₂, with the free electrons' part, is 0.81.", "For light polarised along a, the ε₂ of the transitions between bands is already over 1 at 0.3 eV, the lowest energy that is looked at, so no onset is given. A clear window, in which it stays under 1 just above the plasmon, is looked for only where the plasmon lies under 5 eV.", "At 633 nm, depending on the polarisation, it reflects 77% along a, 69% along b and 69% along c, a contrast of 8 points.", "The absorption of a small sphere of it in water has no strong, clear peak between 0.5 and 5 eV, but rises to 97 μm² per μm³ by 5 eV. The sphere's plasmon needs ε₁ near −3.5 and a small ε₂."]}, "run_times": {"this_property": ["r²SCAN single point with independent-particle optics (8 atoms, 432 k-points, 216-point k-mesh for the optics, 114 bands, k·p interpolation between the k-points): 2.2 min on 4 vCPUs (Intel Xeon)."]}}